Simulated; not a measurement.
{"kind": "a ferroelectric domain wall's energy and its barrier to moving", "material": "Hf₀.₅Zr₀.₅O₂ (ordered, in planes that alternate along c)", "phase": "the polar orthorhombic phase (Pca2₁), with its long axis a, its polar and spacer layers of oxygen stacked along b, and its polar axis c. Its non-polar parent is taken as the cubic fluorite", "condition": "a bulk crystal strained across its polar axis, by −3% in both directions, with c relaxed, as in a film", "wall": "180° wall on (100), with the tetragonal pattern kept and the polar layers shifted by half a cell", "domains": "B is A under the operation (a,−b,−c) about a cation's site of the cubic fluorite. The tetragonal pattern is the oxygen columns' alternating shift along a.", "route": "As the wall moves, each oxygen stays within its own tetrahedron of cations.", "method": "Plane-wave PAW DFT at 0 K, with no applied field and no zero-point energy, in our DFT code, whose builds are named with the runs below. The main method is r²SCAN+rVV10, on whose forces the structures were relaxed. The periodic cell has 120 sites and two walls, and is 51 Å long. Its first two vectors are the single domain's, and its third was free, under that domain's own stress, so that the energies are enthalpies. The two domains were joined at a plane and relaxed, from 1 start. The learned potential PET-MAD then relaxed 15 shaken or shifted copies of one wall, and DFT tried 1 of the other forms that it found. The step is a climbing elastic band of 7 images, on which one wall moves by 2.55 Å to its next like place, everywhere at once. PET-MAD relaxed 4 starting paths, and DFT 1 of them, with steps that the potential proposed. For those starts and steps, a rough term for long-range electric fields was added to the potential. All that was done again in r²SCAN and PBEsol, each from its own relaxed crystal. The values in LDA and HSE06 are single points on the main method's structures, stretched to each one's own lattice, which tend to agree better than separate relaxations would. Our DFT code's energies are on a 4×4×1 k-mesh through Γ, where the relaxations had it shifted, at a cutoff of 540 eV (510 in HSE06). Its search for lower electronic states was on for each of those points, which were closed shells, without spin. A real wall moves far more easily, by small nuclei and with the help of heat.", "numerical_checks": "In a few early wurtzites and PbTiO₃, VASP's wall energies and barriers on the same structures lay within 3% of these. In 19 walls a search three times as wide changed no energy by over 0.1%, and lowered no barrier by over 3.4 mJ/m² (7%). In short cells of 17 wurtzites and PbTiO₃ the RPA's wall energies lay 3 to 14% over r²SCAN's, and its barriers within 9%. In AgI, CuI and CuBr its energies were 25 to 290% higher, and its barriers up to 41%. In nine fluorites its energies lay within 3%, but for the Pbca wall's, which were about 10 mJ/m² (35 to 71%) lower, and its barriers were up to 54% higher. In longer cells GaN's values moved by under 1%, and the energy and barrier of PbTiO₃'s 90° wall by 1.5 and 11%.", "series": ["The 180° wall on (100), with the tetragonal pattern kept and the polar layers shifted by half a cell, moving so that each oxygen stays within its own tetrahedron of cations, in bulk Hf₀.₅Zr₀.₅O₂ (ordered, in planes that alternate along c) that is strained across its polar axis, changing the biaxial strain"], "lab_check": "No measured wall energy, barrier or binding energy was found for HfO₂ or ZrO₂, so these values are unchecked. Of the first twelve 180° walls calculated in Hf₀.₅Zr₀.₅O₂, the main method's lowest is the one that is locally Pbca, which is the one that has been imaged (PMC8814215). That is a weak test, since earlier calculations agree. A preprint's line scans find more La at two of HfO₂'s walls than in the domains (arXiv:2603.15041), and our mark, set beforehand, was that La paired with a vacancy binds by over 0.05 eV at more than half of the walls. It does so at four of the six that were calculated, one of them by only 0.07 eV, and the other two give no binding, since the vacancy hops. That too is weak, as it tests only a sign, and our rule for telling a hop was settled after those runs.", "doubts": ["Some of these results are doubtful; see the notes after them."], "wall_energy_mJ_per_m2": {"r²SCAN+rVV10": 550.2, "r²SCAN": 533.6, "PBEsol": 495.7, "LDA": 471.0, "HSE06": 490.0}, "barrier_to_one_step_mJ_per_m2": {"r²SCAN+rVV10": 9.7, "r²SCAN": 6.4, "PBEsol": 10.7, "LDA": 17.5}, "frame": "The wall lies in the xy plane, with the domain A above it and B below, and a step moves it upwards, so that B grows. From the non-polar parent, A's cations are shifted against its anions towards +x, and B's towards −x, and at a 90° wall both towards +z as well. A row is a line of atoms along x.", "in_r²SCAN+rVV10": {"single_domain": {"lattice_Å": {"a": 5.093, "b": 4.888, "c": 5.169}, "tensile_stress_GPa": {"a": -16.6, "b": -15.1, "c": 0.0}, "change_of_polarisation_as_the_wall_passes_by_Berry_phases_µC_per_cm2": 127.5}, "expansion_across_the_wall_pm": -6, "offset_of_A's_cation_lattice_from_B's_along_x_and_y_pm": [-16, -1], "rows_across_the_wall": {"columns": "element, height above the wall (Å), shift along x (Å) from the middle of its four cations in the cubic parent", "rows": ["O -6.5 0.021", "O -6.5 0.553", "O -3.9 0.013", "O -3.9 0.442", "O -1.4 0.004", "O -1.4 0.065", "O 1.1 -0.014", "O 1.1 -0.023", "O 3.7 -0.428", "O 3.7 -0.008", "O 6.2 -0.544", "O 6.2 -0.023", "O 8.8 -0.587", "O 8.8 -0.009"]}, "bonds_and_charges": {"about": "An ion's neighbours are the counter-ions within 1.27 times the mean of its three shortest bonds.", "in_a_domain": {"Hf": {"ions_by_number_of_neighbours": {"7": 2}, "shortest_mean_longest_bond_Å": [2.003, 2.118, 2.188], "least_and_most_Bader_charge": [2.72, 2.72]}, "Zr": {"ions_by_number_of_neighbours": {"7": 2}, "shortest_mean_longest_bond_Å": [2.004, 2.134, 2.207], "least_and_most_Bader_charge": [2.68, 2.68]}, "O": {"least_and_most_Bader_charge": [-1.36, -1.34]}}, "within_2.9_Å_of_the_wall": {"Hf": {"ions_by_number_of_neighbours": {"7": 1, "8": 2}, "shortest_mean_longest_bond_Å": [2.004, 2.16, 2.448], "least_and_most_Bader_charge": [2.72, 2.74]}, "Zr": {"ions_by_number_of_neighbours": {"7": 1, "8": 2}, "shortest_mean_longest_bond_Å": [1.999, 2.174, 2.388], "least_and_most_Bader_charge": [2.68, 2.7]}, "O": {"least_and_most_Bader_charge": [-1.37, -1.34]}}, "the_same_at_the_top_of_the_step": {"O": {"least_and_most_Bader_charge": [-1.37, -1.33]}, "Hf": {"ions_by_number_of_neighbours": {"7": 1, "8": 1}, "shortest_mean_longest_bond_Å": [1.996, 2.151, 2.339], "least_and_most_Bader_charge": [2.72, 2.74]}, "Zr": {"ions_by_number_of_neighbours": {"7": 1, "8": 1}, "shortest_mean_longest_bond_Å": [2.013, 2.169, 2.332], "least_and_most_Bader_charge": [2.68, 2.7]}}}, "step": {"wall's_area_in_the_cell_Å2": 25.3, "images'_energies_meV": [0, 4, 9, 15, 15, 15, 10, 3, -1], "share_of_the_step's_dipole_by_formal_charges": [0.0, 0.13, 0.28, 0.5, 0.53, 0.62, 0.74, 0.88, 1.0], "furthest_move": "O, by 0.54 Å", "order": "The cell's 2 moving rows go together."}}, "in_r²SCAN": {"lattice_Å": {"a": 5.108, "b": 4.899, "c": 5.181}, "tensile_stress_GPa": {"a": -16.1, "b": -15.0, "c": 0.0}, "change_of_polarisation_as_the_wall_passes_by_Berry_phases_µC_per_cm2": 124.7}, "in_PBEsol": {"lattice_Å": {"a": 5.085, "b": 4.883, "c": 5.165}, "tensile_stress_GPa": {"a": -15.9, "b": -14.5, "c": 0.0}, "change_of_polarisation_as_the_wall_passes_by_Berry_phases_µC_per_cm2": 127.9}, "band_edges": {"about": "On the k-mesh, with the potentials lined up in the middles of the domains.", "r²SCAN+rVV10": {"gap_of_a_single_domain_eV": 4.483, "gap_of_the_cell_with_walls_eV": 4.423, "shifts_of_its_valence_and_conduction_edges_eV": [0.04, -0.02]}, "HSE06": {"gap_of_a_single_domain_eV": 5.611, "gap_of_the_cell_with_walls_eV": 5.566, "shifts_of_its_valence_and_conduction_edges_eV": [0.04, 0.0]}}, "structure_in_r²SCAN+rVV10": {"about": "The atoms within 5.5 Å of the plane where the domains were joined, in Å.", "cell": [[5.169, 0.0, 0.0], [0.0, 4.888, 0.0], [0.0, 0.001, 50.813]], "atoms": ["Hf 0.011 0.099 -4.908", "Zr 2.616 2.365 -5.195", "O 1.756 3.940 -4.279", "O 4.295 3.945 -3.363", "O 1.305 1.402 -3.633", "O 3.888 1.389 -3.902", "Hf -0.059 2.378 -2.415", "Zr 2.598 -0.002 -2.574", "O 1.344 3.609 -1.550", "O 3.870 3.589 -1.024", "O 1.246 1.154 -1.064", "O 3.845 1.169 -1.413", "Hf -0.068 -0.023 0.006", "Zr 2.526 2.416 -0.003", "O 1.192 3.617 1.051", "O 3.786 3.638 1.412", "O 1.163 1.198 1.512", "O 3.833 1.179 1.019", "Hf -0.108 2.457 2.556", "Zr 2.527 -0.044 2.439", "O 1.183 3.805 3.630", "O 3.806 3.833 3.902", "O 0.759 1.439 4.203", "O 3.389 1.523 3.333", "Hf -0.085 -0.100 5.193", "Zr 2.505 2.522 4.911"]}, "notes_on_the_results": {"doubts": ["So flat a band is near the limit of its relaxation. "]}, "run_times": ["r²SCAN+rVV10 relaxation of the unit cell in our DFT code, with starts or steps proposed by the learned potential PET-MAD, and its Berry phases, 2 runs (12 atoms): 55 to 87 s each on 8 vCPUs (AMD EPYC).", "r²SCAN+rVV10 relaxations and elastic bands of a clean wall in our DFT code, with starts or steps proposed by the learned potential PET-MAD and a rough term for long-range fields (120 atoms): 2,784 s on 16 vCPUs (AMD EPYC).", "r²SCAN+rVV10 single points in our DFT code, with a search for lower electronic states (120 atoms): 743 s on 16 vCPUs (AMD EPYC).", "LDA relaxation of the unit cell in our DFT code, with starts or steps proposed by the learned potential PET-MAD, and its Berry phases, 2 runs (12 atoms): 55 to 130 s each on 8 vCPUs (AMD EPYC).", "LDA single points in our DFT code, with a search for lower electronic states (120 atoms): 204 s on 16 vCPUs (AMD EPYC).", "HSE06 relaxation of the unit cell in our DFT code, with starts or steps proposed by the learned potential PET-MAD, 2 runs (12 atoms): 60 to 137 s each on 8 vCPUs (AMD EPYC).", "HSE06 single points in our DFT code, with a search for lower electronic states (120 atoms): 111 s on one H200.", "r²SCAN relaxation of the unit cell in our DFT code, with starts or steps proposed by the learned potential PET-MAD, and its Berry phases, 2 runs (12 atoms): 61 to 90 s each on 8 vCPUs (AMD EPYC).", "r²SCAN relaxations and elastic bands of a clean wall in our DFT code, with starts or steps proposed by the learned potential PET-MAD and a rough term for long-range fields (120 atoms): 2,772 s on 16 vCPUs (AMD EPYC).", "r²SCAN single points in our DFT code, with a search for lower electronic states (120 atoms): 802 s on 16 vCPUs (AMD EPYC).", "PBEsol relaxation of the unit cell in our DFT code, with starts or steps proposed by the learned potential PET-MAD, and its Berry phases, 2 runs (12 atoms): 62 to 88 s each on 8 vCPUs (AMD EPYC).", "PBEsol relaxations and elastic bands of a clean wall in our DFT code, with starts or steps proposed by the learned potential PET-MAD and a rough term for long-range fields (120 atoms): 2,984 s on 16 vCPUs (AMD EPYC).", "PBEsol elastic band in our DFT code, repeated with more images, with starts or steps proposed by the learned potential PET-MAD (120 atoms): 1,702 s on 16 vCPUs (Intel Xeon).", "PBEsol single points in our DFT code, with a search for lower electronic states (120 atoms): 220 s on 16 vCPUs (AMD EPYC)."]}